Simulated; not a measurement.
{"formula": "HoIr3B2", "space_group": "P6/mmm", "property": "optical response and colour of a metal", "method": {"name": "r²SCAN", "program": "our DFT code", "known_error": "In our tests on 21 metals, its reflectance near 633 nm missed the measured one by 4 percentage points in the median, but by 19 to 28 in copper, TiN and AuAl₂, and in an earlier test by 38 in VN."}, "notes": ["The spectrum is that of independent particles, without local fields or spin–orbit coupling. The free electrons' damping isn't calculated, but taken as 0.1 eV. The transitions between bands are smeared by 0.1 eV, and their lifetimes, which would smooth peaks and dips, are left out.", "A reflectance is a flat surface's at normal incidence, and the colour is that of its mirror reflection in daylight. They and ε are means over polarisations. The film is free-standing and has that mean ε, and the sunlight is AM1.5G. The sphere is far smaller than the wavelength, and a value for a range is a mean over photon energy. The dip is the lowest clear local minimum from 390 to 750 nm, and its place is only rough.", "The 4f electrons of Ho are held in the core, so every transition from or to them is missing.", "The lowest plasmon is taken as the first energy at which ε₁ rises through zero with an ε₂ under 2, or under 5 if that zero is sharp. The strongest peak of energy loss can lie far higher. Over 8 eV ε₁ often grazes zero, so the plasmon can be many eV wide, and another zero could have counted. Its energy hasn't been tested against measurement.", "The remaining notes are on the crystal's structure and ground state.", "Ho is calculated as trivalent, with its 4f electrons held in the core, so their moment and levels are left out. Its PAW file is pslibrary's, regenerated with an added f projector that was set by agreement with VASP.", "The ground state's values with spin–orbit coupling are our DFT code's without it, plus the changes that VASP finds in r²SCAN, since our DFT code can't add it with our PAW files that hold 4f electrons in the core."], "structure": {"cell": {"a": 5.433, "c": 3.117}, "sites": [["Ho", "1a", 0, 0, 0], ["Ir", "3g", 0.5, 0, 0.5], ["B", "2c", "1/3", "2/3", 0]], "relaxed_in": "r²SCAN", "starting_structure": "a calculated one from the Materials Project"}, "values": {"unscreened_plasma_energy_of_free_electrons_eV": 4.4, "least_unscreened_plasma_energy_over_polarisations_eV": 3.34, "polarisation_of_plasmon_and_onset": "along c", "lowest_plasmon_eV": 21.94, "interband_onset_eV": null, "reflectance_percent": {"450 nm": 46, "550 nm": 58, "633 nm": 54, "650 nm": 52}, "permittivity_at_633_nm": {"ε1": 8.8, "ε2": 17}, "dip_in_reflectance": {"wavelength_nm": 690, "reflectance_percent": 51}, "interband_ε2": {"0.5 eV": 56, "0.75 eV": 41, "1 eV": 24, "1.25 eV": 21, "1.5 eV": 19, "2 eV": 18, "3 eV": 18, "5 eV": 10}, "colour_CIELAB": {"L*": 80, "a*": -3, "b*": 9, "C*": 10}, "sunlight_absorbed_by_an_opaque_piece_percent": 44, "daylight_through_a_10_nm_film_percent": 22, "width_of_hyperbolic_range_eV": 0.0, "absorption_of_a_small_sphere_in_water_um2_per_um3": {"400 to 700 nm": 14, "700 to 1350 nm": 4.8}, "mean_interband_ε2_from_800_to_2500_nm": 31}, "ground_state": {"method": "r²SCAN", "program": "our DFT code", "energy_above_hull_meV_per_atom": 3, "magnetic_order_without_4f_moments": "none"}, "notes_on_the_results": {"notes": ["The free electrons' plasma energy is 4.40 eV (3.3 across c and 6.0 along c). The plasmon is given for light polarised along c, where the crystal conducts best. That polarisation's ε₁ first rises through zero at 2.86 eV, but with an ε₂ of 6.6 that is too damped to count as a plasmon. The lowest zero that is sharp, or has little loss, is the plasmon at 21.94 eV.", "Up to 8 eV, the mean ε₂ of the transitions between bands has local peaks of 23 at 2.2 eV and 10 at 5.1 eV. For light polarised along c, the ε₂ of the transitions between bands is already over 1 at 0.3 eV, the lowest energy that is looked at, so no onset is given. A clear window, in which it stays under 1 just above the plasmon, is looked for only where the plasmon lies under 5 eV.", "At 633 nm, by axis, ε is 19 + 17i across c and −11 + 17i along c. Depending on the polarisation, it reflects 47% across c and 67% along c, a contrast of 20 points.", "The absorption of a small sphere of it in water has no strong, clear peak between 0.5 and 5 eV, but rises to 40 μm² per μm³ by 5 eV. The sphere's plasmon needs ε₁ near −3.5 and a small ε₂.", "From 0.51 eV to 2.86 eV, ε₁ is negative for one polarisation and positive for another, and that is the widest of several such stretches. But to count as hyperbolic it has to be larger in size than ε₂ in both, and no such range is 0.05 eV wide. Within that stretch it comes nearest at 2.07 eV, where ε is 19 + 25i across c and −11 + 14i along c."]}, "run_times": {"this_property": ["Our DFT code, r²SCAN single point with independent-particle optics (6 atoms, 896 k-points, 46 empty bands): 13 min on 4 vCPUs (AMD EPYC)."]}}